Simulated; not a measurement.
{"formula": "SrAlB3O6F2", "space_group": "P2_1/c", "property": "electric field gradients and quadrupole couplings", "method": {"name": "r²SCAN", "program": "dft", "known_error": "In our tests on 74 crystals, 83 quadrupole couplings of various elements lay typically 10% from the measured ones, and within 25% four times in five, though small ones can be far off."}, "notes": ["The gradients are for atoms at rest. Vzz is the tensor's principal value of largest size. A coupling is the size of eQVzz/h, for the isotope's tabulated quadrupole moment Q (Stone, IAEA, INDC(NDS)-0833, 2021). A site's number counts its element's sites in the structure's order.", "The remaining notes are on the crystal's structure and ground state.", "The gap in r²SCAN is typically 20 to 30% too narrow, by our tests."], "caution": "Some of these results are doubtful; see the notes after them.", "structure": {"cell": {"a": 6.954, "b": 12.497, "c": 7.271, "beta": 110.5}, "sites": [["Sr", "4e", 0.1624, 0.1414, 0.1255], ["Al", "4e", 0.0515, 0.0967, 0.6237], ["B", "4e", 0.2877, 0.7431, 0.0155], ["B", "4e", 0.3605, 0.5675, 0.168], ["B", "4e", 0.4778, 0.0997, 0.8543], ["O", "4e", 0.1046, 0.7171, 0.8855], ["O", "4e", 0.1671, 0.5342, 0.0839], ["O", "4e", 0.2913, 0.1397, 0.8239], ["O", "4e", 0.3423, 0.6505, 0.5372], ["O", "4e", 0.4253, 0.6686, 0.1384], ["O", "4e", 0.4867, 0.0023, 0.2109], ["F", "4e", 0.0306, 0.5358, 0.6887], ["F", "4e", 0.1561, 0.1637, 0.4567]], "relaxed_in": "r²SCAN", "starting_structure": "a calculated one from the Open Quantum Materials Database"}, "values": {"sites": {"Sr": {"Vzz_1e21_V_per_m2": -5.35, "asymmetry": 0.93, "isotope": "87Sr", "quadrupole_coupling_size_MHz": 39.5, "highest_NQR_line_MHz": 6.09}, "Al": {"Vzz_1e21_V_per_m2": -1.03, "asymmetry": 0.39, "Vzz_axis": "at 88° to its shortest bond (to F)", "isotope": "27Al", "quadrupole_coupling_size_MHz": 3.64, "highest_NQR_line_MHz": 1.06}, "B1": {"Vzz_1e21_V_per_m2": 2.51, "asymmetry": 0.45, "isotope": "11B", "quadrupole_coupling_size_MHz": 2.46, "highest_NQR_line_MHz": 1.27}, "B2": {"Vzz_1e21_V_per_m2": 2.59, "asymmetry": 0.16, "isotope": "11B", "quadrupole_coupling_size_MHz": 2.54, "highest_NQR_line_MHz": 1.28}, "B3": {"Vzz_1e21_V_per_m2": 2.62, "asymmetry": 0.36, "isotope": "11B", "quadrupole_coupling_size_MHz": 2.57, "highest_NQR_line_MHz": 1.31}, "O1": {"Vzz_1e21_V_per_m2": 6.45, "asymmetry": 0.85, "isotope": "17O", "quadrupole_coupling_size_MHz": 3.99, "highest_NQR_line_MHz": 1.08}, "O2": {"Vzz_1e21_V_per_m2": 6.02, "asymmetry": 0.32, "isotope": "17O", "quadrupole_coupling_size_MHz": 3.72, "highest_NQR_line_MHz": 1.1}, "O3": {"Vzz_1e21_V_per_m2": 6.26, "asymmetry": 0.95, "isotope": "17O", "quadrupole_coupling_size_MHz": 3.88, "highest_NQR_line_MHz": 1.03}, "O4": {"Vzz_1e21_V_per_m2": 9.15, "asymmetry": 0.45, "isotope": "17O", "quadrupole_coupling_size_MHz": 5.67, "highest_NQR_line_MHz": 1.64}, "O5": {"Vzz_1e21_V_per_m2": 8.17, "asymmetry": 0.24, "isotope": "17O", "quadrupole_coupling_size_MHz": 5.06, "highest_NQR_line_MHz": 1.5}, "O6": {"Vzz_1e21_V_per_m2": 8.14, "asymmetry": 0.33, "isotope": "17O", "quadrupole_coupling_size_MHz": 5.04, "highest_NQR_line_MHz": 1.48}, "F1": {"Vzz_1e21_V_per_m2": 5.74, "asymmetry": 0.6}, "F2": {"Vzz_1e21_V_per_m2": 5.58, "asymmetry": 0.61}}}, "ground_state": {"method": "r²SCAN", "program": "dft", "energy_above_hull_meV_per_atom": 1, "magnetic_order": "none"}, "notes_on_the_results": {"notes": ["By Löwdin's projections, Al's p orbital along the axis of Vzz holds 0.40 electrons, and the two across it 0.39 each on average. These counts move charge from anions to cations, so they compare only between sites with like neighbours, and to about 0.03 electron. In our tests an imbalance of under 0.2 electron followed the gradient poorly.", "Where the asymmetry is near 1, Vzz's sign and axis say little."]}, "run_times": {"this_property": ["r²SCAN single point with electric field gradients (52 atoms, 90 k-points): 23 s on 16 vCPUs (AMD EPYC).", "r²SCAN single point (52 atoms, 90 k-points): 44 s on 16 vCPUs (AMD EPYC).", "Together these used 18 vCPU-minutes."]}}